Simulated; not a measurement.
{"material": "amorphous Al₀.₅Si₀.₅N₁.₁₇ on monolayer WSe₂", "family": "amorphous insulators on monolayer channels", "design": {"channel": "WSe2", "host": "Al", "guest": "Si", "share": 0.5, "nitrogen": 1}, "what": "one periodic stack of amorphous Al₀.₅Si₀.₅N₁.₁₇ and monolayer WSe₂, with two interfaces", "formula": "Al37W12H8N89Se24Si37", "method": "A stack is periodic, with one perfect trigonal prismatic sheet of 12 formula units between the two faces of a film of the insulator. The film was melted and quenched alone by the learned potential PET-MAD, with every mass set to 25 u, and four hydrogens on each face, which extra anions balance (two H₂O in an oxide). Restraints kept it within 21 Å, the anions apart, and each hydrogen on an anion near its face. That potential, with D3's dispersion, laid the sheet on the film and set the stack's height. Then r²SCAN+rVV10 relaxed its atoms for up to about eight steps at Γ, and r²SCAN at one other k-point lined up the sheet and the film's middle by the potentials at their atoms. The insulator's edges are medians over 5 cells of the glass alone, which PET-MAD quenched and r²SCAN relaxed. They are from PBE0 with 1/ε∞ of exact exchange, in one snapshot of PET-MAD's zero-point and 300 K vibrations. The sheet is cut from the 2H crystal, as r²SCAN+rVV10 relaxes that. Its edges are the free sheet's in HSE06, each moved as spin–orbit coupling moves r²SCAN's. The code is our DFT code, but for the crystal, the spin–orbit shifts and the glass's ε∞, which are VASP's.", "check_against_measurements": {"summary": "This method failed its check, against 20 barriers for holes by photoemission on MoS₂ and WS₂ of one or more layers. A change of insulator was 1.31 eV off (root mean square), where 0.5 was allowed and predicting no change gives 1.28. The values were 1.0 eV off, and the worst, one each of TiO₂ and ZnO, 2.5 eV. Three changes of channel on silica were 0.95 eV off, against 0.57. Six conduction edges by internal photoemission were from 0.4 eV too low to 1.4 eV too high. These figures are from before hydrogen was tethered to the anions in the melt. The channel's gap, which the barrier for electrons subtracts, is unchecked, as are the density, the permittivity and the bonds.", "properties": {}}, "caveats": ["The barriers rest on the dipoles of the film's faces, which the potential and the assumed amount of hydrogen set, and the standard errors leave that out. The potential feels no long-range field, and nothing keeps a film unpolarised. So a stack's barriers are for the film's middle, between faces whose own can differ by 2 eV. An insulator that is grown on a sheet may meet it quite differently, and its screening of the sheet's gap isn't included.", "A stack has a gap if r²SCAN gives it over 0.3 eV at its one k-point. The others are averaged in, and the mean is unsound if they are the majority.", "By our own rule, a cell is partly crystallised if its cations' strongest Bragg peak is over half a perfect crystal's. Glassy ones have 0.15 to 0.4 of it, and some lie between.", "The hybrid's gaps of these glasses can miss those of real films by about 2 eV either way. Silica's is 9.9 eV against a measured 8.9 (Afanas'ev and Stesmans, 2000).", "The quick quench leaves defects in some films, such as molecules of water, or silicon with under four anions."], "this_stack": {"electron_barrier_ev": 1.301, "hole_barrier_ev": 1.2, "r2scan_gap_at_one_k_point_ev": 1.316}, "mean_of_all_stacks": {"electron_barrier_ev": 1.005, "hole_barrier_ev": 1.495, "percent_with_a_gap": 93.75}, "partly_crystallised": false, "strongest_bragg_peak_of_the_cations": 0.204, "closest_pair_across_without_hydrogen": {"atoms": "Se–Al", "angstrom": 2.75}, "hydrogens_on_no_anion": 0, "oxygens_with_two_or_more_hydrogens": 0, "silicons_with_under_four_anions": 4, "quench_ps": 14.1, "structure_from_learned_potential": {"lattice_angstrom": [[11.424, 0.0, 0.0], [-5.712, 9.894, 0.0], [0.0, 0.0, 25.209]], "sites_fractional": [["W", 0.1536, 0.6301, 0.0635], ["Se", 0.8188, 0.2963, 0.9969], ["Se", 0.8228, 0.2974, 0.129], ["W", 0.3203, 0.9645, 0.0645], ["Se", 0.9872, 0.6308, 0.9971], ["Se", 0.9864, 0.629, 0.1284], ["W", 0.1538, 0.1326, 0.0631], ["Se", 0.8196, 0.797, 0.9983], ["Se", 0.8207, 0.7991, 0.1291], ["W", 0.3207, 0.4655, 0.0635], ["Se", 0.9867, 0.1307, 0.9966], ["Se", 0.9874, 0.1323, 0.1292], ["W", 0.4861, 0.7968, 0.0651], ["Se", 0.1543, 0.4649, 0.9967], ["Se", 0.1536, 0.4641, 0.1289], ["W", 0.4874, 0.3012, 0.0644], ["Se", 0.1555, 0.965, 0.9975], ["Se", 0.153, 0.9662, 0.1289], ["W", 0.6526, 0.6314, 0.0638], ["Se", 0.3216, 0.2989, 0.9974], ["Se", 0.3185, 0.2989, 0.13], ["W", 0.8206, 0.9655, 0.0634], ["Se", 0.4869, 0.6324, 0.9977], ["Se", 0.4864, 0.6304, 0.1306], ["W", 0.655, 0.1318, 0.0641], ["Se", 0.3202, 0.797, 0.9996], ["Se", 0.3187, 0.7969, 0.1309], ["W", 0.8198, 0.4631, 0.063], ["Se", 0.4869, 0.133, 0.9991], ["Se", 0.4888, 0.1343, 0.1291], ["W", 0.9876, 0.7978, 0.0632], ["Se", 0.6532, 0.4648, 0.9976], ["Se", 0.6556, 0.4673, 0.1296], ["W", 0.9875, 0.2977, 0.0628], ["Se", 0.6498, 0.9621, 0.9987], ["Se", 0.6553, 0.9649, 0.1302], ["N", 0.8516, 0.0736, 0.2658], ["Al", 0.4427, 0.6745, 0.3009], ["Al", 0.3923, 0.3196, 0.7138], ["Si", 0.2909, 0.5761, 0.4252], ["N", 0.7436, 0.8494, 0.8062], ["N", 0.0054, 0.7778, 0.2349], ["N", 0.6533, 0.8992, 0.5435], ["Al", 0.081, 0.2509, 0.3916], ["N", 0.0069, 0.3465, 0.2373], ["N", 0.0901, 0.1355, 0.4456], ["N", 0.6818, 0.3852, 0.3727], ["N", 0.9327, 0.9186, 0.5213], ["Si", 0.762, 0.1386, 0.3714], ["N", 0.0353, 0.632, 0.7824], ["N", 0.5453, 0.4294, 0.6672], ["Al", 0.1364, 0.0915, 0.672], ["N", 0.6596, 0.6628, 0.5146], ["N", 0.2968, 0.1487, 0.854], ["N", 0.4174, 0.9752, 0.8998], ["N", 0.6651, 0.6289, 0.3813], ["Al", 0.3908, 0.3187, 0.8329], ["N", 0.4389, 0.4897, 0.8472], ["Al", 0.0229, 0.3392, 0.5009], ["N", 0.5752, 0.9988, 0.6432], ["Si", 0.9096, 0.0659, 0.45], ["Si", 0.7352, 0.6973, 0.3159], ["Si", 0.4728, 0.2945, 0.4763], ["N", 0.9757, 0.8467, 0.7635], ["N", 0.6524, 0.3724, 0.4883], ["Al", 0.391, 0.5987, 0.7029], ["Al", 0.8573, 0.0638, 0.6664], ["Si", 0.8642, 0.3397, 0.7091], ["Si", 0.9739, 0.2342, 0.2877], ["N", 0.137, 0.4347, 0.6303], ["Al", 0.8176, 0.5758, 0.3916], ["Si", 0.7161, 0.1931, 0.8522], ["Al", 0.5111, 0.1554, 0.2334], ["Si", 0.5233, 0.3783, 0.5994], ["Al", 0.2299, 0.0848, 0.4364], ["Al", 0.4841, 0.8374, 0.4994], ["N", 0.2861, 0.6587, 0.738], ["Si", 0.9002, 0.8272, 0.701], ["N", 0.1917, 0.0609, 0.3647], ["N", 0.6791, 0.1641, 0.5546], ["N", 0.6341, 0.7514, 0.2844], ["N", 0.7915, 0.8952, 0.6993], ["N", 0.1848, 0.1668, 0.6042], ["Al", 0.2475, 0.3677, 0.5934], ["Al", 0.7489, 0.1703, 0.2542], ["Al", 0.063, 0.8878, 0.3783], ["Si", 0.5151, 0.8511, 0.6085], ["N", 0.8854, 0.1517, 0.4998], ["N", 0.7606, 0.3865, 0.744], ["Si", 0.4942, 0.0669, 0.4161], ["N", 0.1421, 0.818, 0.3292], ["N", 0.5701, 0.0404, 0.2491], ["Si", 0.0166, 0.6944, 0.288], ["N", 0.8775, 0.0938, 0.5984], ["Si", 0.5961, 0.271, 0.7662], ["N", 0.8296, 0.2626, 0.3203], ["N", 0.1308, 0.6838, 0.6182], ["Si", 0.5147, 0.9656, 0.3091], ["Al", 0.8588, 0.5253, 0.7969], ["N", 0.8626, 0.3432, 0.8475], ["N", 0.1662, 0.6868, 0.4982], ["N", 0.5232, 0.1315, 0.7227], ["N", 0.4562, 0.059, 0.3464], ["N", 0.5804, 0.1956, 0.8282], ["Si", 0.3442, 0.0281, 0.7246], ["Si", 0.2863, 0.1186, 0.5703], ["N", 0.1555, 0.4679, 0.838], ["Al", 0.3389, 0.5692, 0.8502], ["N", 0.2965, 0.4094, 0.7004], ["Si", 0.7836, 0.798, 0.4032], ["N", 0.846, 0.864, 0.3397], ["N", 0.6724, 0.1681, 0.4211], ["N", 0.3095, 0.9329, 0.7854], ["Si", 0.754, 0.8379, 0.5136], ["Al", 0.7496, 0.3405, 0.5499], ["Al", 0.519, 0.0777, 0.5897], ["Si", 0.4851, 0.5578, 0.5081], ["N", 0.3869, 0.5673, 0.3709], ["N", 0.3466, 0.1149, 0.2567], ["N", 0.7674, 0.6152, 0.8177], ["Al", 0.3941, 0.8135, 0.7813], ["N", 0.2854, 0.1355, 0.7132], ["N", 0.4374, 0.3795, 0.3403], ["Al", 0.8298, 0.0034, 0.8479], ["N", 0.765, 0.8972, 0.4473], ["Si", 0.2296, 0.726, 0.3339], ["N", 0.1057, 0.6038, 0.2898], ["N", 0.1184, 0.283, 0.3222], ["Si", 0.4896, 0.5019, 0.3883], ["Si", 0.6313, 0.5884, 0.6911], ["Si", 0.0043, 0.3304, 0.8431], ["Si", 0.0336, 0.4976, 0.6101], ["Al", 0.5211, 0.9061, 0.8799], ["N", 0.4346, 0.4494, 0.5665], ["N", 0.8926, 0.429, 0.6514], ["N", 0.6837, 0.3118, 0.2454], ["Si", 0.6663, 0.8359, 0.7471], ["N", 0.1623, 0.4074, 0.4392], ["N", 0.5651, 0.6484, 0.7362], ["N", 0.3016, 0.5264, 0.2657], ["N", 0.2157, 0.9426, 0.5778], ["Si", 0.1284, 0.352, 0.6884], ["N", 0.4207, 0.8794, 0.5621], ["N", 0.9575, 0.4443, 0.542], ["N", 0.4226, 0.7496, 0.8447], ["Si", 0.73, 0.3422, 0.4317], ["N", 0.4157, 0.9182, 0.4508], ["N", 0.4521, 0.2025, 0.5941], ["Al", 0.391, 0.059, 0.844], ["N", 0.5093, 0.3615, 0.7742], ["N", 0.969, 0.1716, 0.8256], ["Si", 0.2402, 0.8014, 0.4474], ["Si", 0.9874, 0.8211, 0.486], ["N", 0.6997, 0.0444, 0.8715], ["N", 0.4113, 0.648, 0.481], ["N", 0.795, 0.6547, 0.6818], ["N", 0.9253, 0.6695, 0.519], ["Al", 0.4927, 0.2602, 0.3573], ["Al", 0.9515, 0.1886, 0.7549], ["Al", 0.0218, 0.1174, 0.5587], ["Al", 0.225, 0.2956, 0.4806], ["Si", 0.1387, 0.487, 0.2602], ["Al", 0.1206, 0.8088, 0.7649], ["N", 0.3127, 0.1902, 0.5054], ["N", 0.137, 0.3057, 0.5375], ["Al", 0.1285, 0.5446, 0.7749], ["Si", 0.6105, 0.0465, 0.7077], ["N", 0.8482, 0.6067, 0.3132], ["N", 0.7898, 0.1594, 0.7136], ["N", 0.8922, 0.4869, 0.4377], ["Al", 0.235, 0.7939, 0.5577], ["Al", 0.7733, 0.3926, 0.3103], ["Si", 0.7691, 0.0842, 0.5511], ["Al", 0.7718, 0.4899, 0.6565], ["Al", 0.7422, 0.5646, 0.5275], ["N", 0.2488, 0.8774, 0.6876], ["N", 0.4228, 0.7098, 0.6441], ["N", 0.0376, 0.1721, 0.6961], ["Si", 0.7545, 0.9309, 0.3044], ["N", 0.2282, 0.6825, 0.3994], ["N", 0.3875, 0.8009, 0.3068], ["Al", 0.2741, 0.7286, 0.6708], ["N", 0.0281, 0.9028, 0.6573], ["Si", 0.9916, 0.5746, 0.4951], ["N", 0.5658, 0.9076, 0.7475], ["Al", 0.2768, 0.0152, 0.3175], ["Al", 0.5857, 0.5483, 0.8033], ["N", 0.6552, 0.9787, 0.3426], ["N", 0.6988, 0.4533, 0.5871], ["Si", 0.1382, 0.8557, 0.6351], ["Al", 0.2968, 0.4031, 0.3156], ["N", 0.9248, 0.8986, 0.8721], ["Si", 0.8548, 0.7889, 0.8128], ["N", 0.8994, 0.1387, 0.3928], ["N", 0.1507, 0.8936, 0.4527], ["N", 0.0235, 0.3778, 0.7362], ["N", 0.9085, 0.7626, 0.4206], ["N", 0.4379, 0.1826, 0.4255], ["N", 0.4494, 0.4326, 0.4554], ["H", 0.9224, 0.7432, 0.2119], ["H", 0.712, 0.3829, 0.2163], ["H", 0.292, 0.1514, 0.2389], ["H", 0.0885, 0.8501, 0.2164], ["H", 0.2016, 0.1033, 0.8389], ["H", 0.3261, 0.8985, 0.9117], ["H", 0.8885, 0.8463, 0.9068], ["H", 0.027, 0.9531, 0.8765]]}, "structure_after_r2scan": {"lattice_angstrom": [[11.424, 0.0, 0.0], [-5.712, 9.894, 0.0], [0.0, 0.0, 25.209]], "sites_fractional": [["W", 0.1172, 0.604, 0.0594], ["Se", 0.7838, 0.271, 0.9922], ["Se", 0.7868, 0.2706, 0.1247], ["W", 0.2875, 0.9408, 0.0603], ["Se", 0.9511, 0.6043, 0.9924], ["Se", 0.9491, 0.6019, 0.1245], ["W", 0.1186, 0.1072, 0.0586], ["Se", 0.7851, 0.771, 0.9927], ["Se", 0.7858, 0.7734, 0.1253], ["W", 0.2847, 0.4398, 0.0593], ["Se", 0.9525, 0.1059, 0.9917], ["Se", 0.9518, 0.1061, 0.1253], ["W", 0.4499, 0.7703, 0.0601], ["Se", 0.1189, 0.4395, 0.9922], ["Se", 0.1179, 0.438, 0.1253], ["W", 0.4519, 0.275, 0.0604], ["Se", 0.1213, 0.9395, 0.9933], ["Se", 0.1184, 0.9413, 0.1244], ["W", 0.6181, 0.6066, 0.0589], ["Se", 0.2865, 0.2743, 0.993], ["Se", 0.2831, 0.2731, 0.1261], ["W", 0.7861, 0.939, 0.0585], ["Se", 0.4505, 0.6056, 0.9928], ["Se", 0.4514, 0.6049, 0.1262], ["W", 0.6179, 0.1052, 0.0589], ["Se", 0.2832, 0.7716, 0.9946], ["Se", 0.2837, 0.7709, 0.1267], ["W", 0.7834, 0.4374, 0.0585], ["Se", 0.4517, 0.1091, 0.9941], ["Se", 0.4565, 0.1102, 0.1263], ["W", 0.9519, 0.7714, 0.0589], ["Se", 0.6164, 0.4384, 0.9925], ["Se", 0.6198, 0.4422, 0.1254], ["W", 0.9528, 0.272, 0.0583], ["Se", 0.6147, 0.935, 0.9935], ["Se", 0.6193, 0.9381, 0.1252], ["N", 0.8526, 0.0761, 0.2656], ["Al", 0.447, 0.6791, 0.2972], ["Al", 0.4005, 0.3251, 0.7159], ["Si", 0.299, 0.5856, 0.4267], ["N", 0.7515, 0.854, 0.8078], ["N", 0.0209, 0.7654, 0.2317], ["N", 0.6617, 0.9068, 0.5426], ["Al", 0.0841, 0.2748, 0.3928], ["N", 0.004, 0.3483, 0.2366], ["N", 0.1, 0.1519, 0.4425], ["N", 0.6872, 0.3915, 0.3733], ["N", 0.942, 0.9254, 0.5219], ["Si", 0.7636, 0.1425, 0.3706], ["N", 0.044, 0.6374, 0.7841], ["N", 0.5528, 0.4349, 0.6684], ["Al", 0.1452, 0.0983, 0.6733], ["N", 0.6676, 0.6702, 0.5142], ["N", 0.3239, 0.1617, 0.8645], ["N", 0.4246, 0.9661, 0.901], ["N", 0.6716, 0.6349, 0.3811], ["Al", 0.4003, 0.3237, 0.8365], ["N", 0.449, 0.4951, 0.8498], ["Al", 0.03, 0.3455, 0.5035], ["N", 0.5804, 0.0046, 0.6447], ["Si", 0.9191, 0.0777, 0.4482], ["Si", 0.7396, 0.7013, 0.3152], ["Si", 0.4777, 0.2997, 0.4772], ["N", 0.9832, 0.8513, 0.7644], ["N", 0.657, 0.3775, 0.4888], ["Al", 0.3993, 0.6045, 0.7046], ["Al", 0.8661, 0.0697, 0.6672], ["Si", 0.8719, 0.3463, 0.7112], ["Si", 0.9659, 0.2376, 0.2878], ["N", 0.1441, 0.4391, 0.6315], ["Al", 0.8219, 0.5811, 0.3914], ["Si", 0.728, 0.1984, 0.8544], ["Al", 0.5076, 0.1547, 0.2332], ["Si", 0.5321, 0.3857, 0.6006], ["Al", 0.2359, 0.0935, 0.4353], ["Al", 0.493, 0.8453, 0.5004], ["N", 0.2951, 0.6657, 0.7397], ["Si", 0.9083, 0.8333, 0.7023], ["N", 0.1963, 0.062, 0.3644], ["N", 0.6874, 0.1711, 0.5556], ["N", 0.6375, 0.7538, 0.2834], ["N", 0.8004, 0.902, 0.7009], ["N", 0.1939, 0.1734, 0.6056], ["Al", 0.2543, 0.3715, 0.5939], ["Al", 0.7498, 0.1768, 0.2513], ["Al", 0.0748, 0.8888, 0.3799], ["Si", 0.5199, 0.857, 0.6103], ["N", 0.8919, 0.1591, 0.4993], ["N", 0.7689, 0.3907, 0.7472], ["Si", 0.4988, 0.0727, 0.4161], ["N", 0.1468, 0.8182, 0.3291], ["N", 0.5723, 0.0437, 0.2481], ["Si", 0.0229, 0.6897, 0.2887], ["N", 0.8839, 0.098, 0.599], ["Si", 0.6047, 0.2751, 0.7689], ["N", 0.827, 0.2643, 0.3189], ["N", 0.1386, 0.6909, 0.62], ["Si", 0.5177, 0.969, 0.3085], ["Al", 0.868, 0.5289, 0.7999], ["N", 0.8739, 0.3491, 0.8487], ["N", 0.1737, 0.6949, 0.4998], ["N", 0.5312, 0.1367, 0.7247], ["N", 0.4604, 0.0644, 0.3459], ["N", 0.5912, 0.1981, 0.8305], ["Si", 0.3519, 0.0346, 0.7276], ["Si", 0.2943, 0.1252, 0.5713], ["N", 0.1665, 0.4743, 0.8391], ["Al", 0.3495, 0.5751, 0.8515], ["N", 0.3042, 0.4152, 0.703], ["Si", 0.7927, 0.8061, 0.4023], ["N", 0.8481, 0.8683, 0.3385], ["N", 0.6764, 0.1739, 0.4205], ["N", 0.318, 0.9397, 0.7884], ["Si", 0.763, 0.8463, 0.5128], ["Al", 0.7559, 0.3467, 0.5497], ["Al", 0.5276, 0.0848, 0.5907], ["Si", 0.4928, 0.5655, 0.5089], ["N", 0.3909, 0.5716, 0.3718], ["N", 0.3389, 0.104, 0.2531], ["N", 0.7754, 0.6191, 0.8197], ["Al", 0.4037, 0.8207, 0.7832], ["N", 0.2935, 0.1412, 0.7143], ["N", 0.4409, 0.3832, 0.3417], ["Al", 0.8437, 0.0102, 0.8488], ["N", 0.7777, 0.907, 0.4466], ["Si", 0.2349, 0.7273, 0.3352], ["N", 0.1088, 0.597, 0.2954], ["N", 0.1183, 0.3237, 0.3226], ["Si", 0.4955, 0.5086, 0.389], ["Si", 0.6388, 0.593, 0.6928], ["Si", 0.0158, 0.3368, 0.8434], ["Si", 0.0416, 0.5037, 0.6119], ["Al", 0.5384, 0.9075, 0.8822], ["N", 0.4432, 0.4568, 0.5675], ["N", 0.9019, 0.438, 0.6537], ["N", 0.6789, 0.3146, 0.2452], ["Si", 0.6743, 0.8413, 0.7486], ["N", 0.1676, 0.4206, 0.4422], ["N", 0.5733, 0.6538, 0.7379], ["N", 0.3085, 0.5283, 0.2645], ["N", 0.2251, 0.9496, 0.5799], ["Si", 0.1368, 0.3581, 0.6901], ["N", 0.4286, 0.8859, 0.5631], ["N", 0.9648, 0.4509, 0.5436], ["N", 0.4347, 0.7549, 0.8453], ["Si", 0.7353, 0.348, 0.4321], ["N", 0.4233, 0.9264, 0.4523], ["N", 0.4613, 0.2098, 0.5944], ["Al", 0.4037, 0.0618, 0.8483], ["N", 0.5158, 0.3636, 0.7767], ["N", 0.9812, 0.1783, 0.826], ["Si", 0.2483, 0.8094, 0.449], ["Si", 0.9945, 0.827, 0.4862], ["N", 0.7145, 0.0509, 0.8739], ["N", 0.4201, 0.6564, 0.4818], ["N", 0.8025, 0.661, 0.683], ["N", 0.9322, 0.6754, 0.5188], ["Al", 0.4987, 0.2657, 0.3581], ["Al", 0.9594, 0.1935, 0.7556], ["Al", 0.0291, 0.1208, 0.5599], ["Al", 0.2327, 0.3045, 0.4807], ["Si", 0.1388, 0.4718, 0.2694], ["Al", 0.1283, 0.8141, 0.7661], ["N", 0.3178, 0.195, 0.506], ["N", 0.143, 0.3079, 0.5384], ["Al", 0.1383, 0.5515, 0.7766], ["Si", 0.619, 0.0529, 0.709], ["N", 0.8515, 0.6102, 0.3124], ["N", 0.7983, 0.1657, 0.7141], ["N", 0.8976, 0.4929, 0.4386], ["Al", 0.243, 0.8007, 0.5594], ["Al", 0.7737, 0.3965, 0.3095], ["Si", 0.7769, 0.0905, 0.5511], ["Al", 0.7825, 0.4999, 0.6562], ["Al", 0.7493, 0.5714, 0.5275], ["N", 0.2536, 0.8819, 0.6909], ["N", 0.4299, 0.716, 0.6459], ["N", 0.0458, 0.1785, 0.6969], ["Si", 0.7559, 0.9332, 0.3036], ["N", 0.2388, 0.6924, 0.4013], ["N", 0.3912, 0.804, 0.3067], ["Al", 0.2813, 0.7347, 0.6729], ["N", 0.036, 0.9095, 0.6584], ["Si", 0.9996, 0.5811, 0.496], ["N", 0.5749, 0.9144, 0.749], ["Al", 0.2792, 0.016, 0.3165], ["Al", 0.5943, 0.5526, 0.8054], ["N", 0.6577, 0.9817, 0.3425], ["N", 0.7082, 0.4614, 0.5877], ["Si", 0.147, 0.8627, 0.6371], ["Al", 0.3063, 0.4144, 0.3174], ["N", 0.9447, 0.9093, 0.8691], ["Si", 0.862, 0.7924, 0.8138], ["N", 0.9049, 0.1495, 0.3913], ["N", 0.1576, 0.9002, 0.453], ["N", 0.0315, 0.3835, 0.7378], ["N", 0.9163, 0.7692, 0.4203], ["N", 0.4425, 0.1886, 0.4257], ["N", 0.4539, 0.4385, 0.4564], ["H", 0.9385, 0.7403, 0.2095], ["H", 0.7031, 0.388, 0.2173], ["H", 0.2818, 0.1392, 0.2364], ["H", 0.1068, 0.8409, 0.2159], ["H", 0.2341, 0.1257, 0.8838], ["H", 0.3344, 0.8782, 0.9039], ["H", 0.9331, 0.8681, 0.9062], ["H", 0.0457, 0.9661, 0.8607]]}, "definitions": "The barrier for holes is the channel's valence edge less the insulator's, and that for electrons is the insulator's conduction edge less the channel's. By our own rule, the glass's valence edge passes over one filled level for every 20 anions, which in oxides usually puts it 0.2 to 0.7 eV under the highest, and with nitrogen can put it further. Its conduction edge passes over up to as many empty levels that are spread over fewer than ten atoms.", "run_times": ["r²SCAN and HSE06 on the channel in our DFT code, 2 runs (3 to 12 atoms): 24 to 45 s each on 16 vCPUs (AMD EPYC, Intel Xeon).", "melt, quench and vibrations of the glass with PET-MAD, 6 runs (130 atoms): 1,259 to 3,785 s each on 4 vCPUs (AMD EPYC, Intel Xeon).", "r²SCAN relaxation of the glass in our DFT code, 5 runs (130 atoms): 117 to 394 s each on 16 vCPUs (AMD EPYC, Intel Xeon).", "levels of the glass in our DFT code, once with HSE06 and twice with dielectric-dependent PBE0, 5 runs (130 atoms): 137 to 277 s each on 16 vCPUs (AMD EPYC, Intel Xeon).", "r²SCAN relaxation of the glass in our DFT code, with no result: 255 s on 16 vCPUs (Intel Xeon).", "melt and quench of the film with PET-MAD, 16 runs (171 atoms): 2,177 to 3,302 s each on 4 vCPUs (AMD EPYC).", "relaxation of the sheet on the film with PET-MAD and D3, 16 runs (207 atoms): 359 to 943 s each on 4 vCPUs (AMD EPYC).", "r²SCAN+rVV10 relaxation of the stack in our DFT code, 16 runs (207 atoms): 64 to 144 s each on 16 vCPUs (AMD EPYC, Intel Xeon)."]}